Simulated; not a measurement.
{"conductor": "Ag (fcc)", "space_group": "Fm-3m (225)", "shape": "a free-standing (100) film", "atoms_in_the_bare_cut's_repeat": "Ag9", "nominal_thickness_nm_at_r²SCAN's_lattice": 1.85, "series": ["The (100) films of Ag (fcc)", "Conductors' bare films of about 1.8 nm in thickness"], "about": "The ballistic conductance counts the channels that are open along the current, with the atoms at rest. It's the most that this perfect periodic structure could pass, with ideal contacts, and isn't a resistivity: a real line conducts far less once it's longer than a mean free path, and roughness can scatter its surface's states most.", "method": "Plane-wave PAW DFT in VASP, in r²SCAN, PBEsol, RPBE and PBEsol+SOC, at 450 eV, with the datasets Ag, about 15 Å of vacuum and no dipole correction. The structure is r²SCAN's, and in PBEsol and RPBE it's scaled evenly to that method's own bulk volume, without being relaxed again. PBEsol+SOC adds spin–orbit coupling to PBEsol's converged potential, without further self-consistency. The self-consistent run, which gives the work function, has a Gaussian smearing of 0.06 eV, and k-points that span 96 Å or more. In its fixed potential we took the bands and their slopes at 1000 k-points in r²SCAN, on a mesh that is 3 times as fine near the Fermi level. Our own script then continued each level linearly across its cell of that mesh, found the chemical potential at 300 K, and averaged the number of open channels over the electrons' energies. The bulk's values are calculated likewise, along the same direction. The nominal thickness is that of a layer that holds the conductor's atoms at the bulk's mean volume for an atom. The excess energy is at 0 K, over as much of the bulk crystal as its atoms make. 1 fΩ m² is 10⁻¹⁵ Ω m², and one quantum is 77.5 µS.", "structure_found_by": "It's a flat cut through the crystal. It keeps r²SCAN's bulk lattice along its plane, in the shortest repeat. PBEsol relaxed all its atoms, both as cut and from a shaken start with no symmetry. The shaken one ended no lower, to within 5 meV, so r²SCAN then relaxed the other. Longer repeats and other packings weren't searched, so it needn't be the lowest form, and a real film might reconstruct or break up. r²SCAN's relaxation has 0.1 eV of smearing, and k-points that span 40 Å or more. With those it also tried a start with parallel moments and one with mixed signs. No moment of 0.1 μB stayed that lowers the cell by 3 meV, so the final runs start with no spin.", "tests": "Our sums gave free electrons' exact conductance within 1% in one, two and three dimensions, but they can miscount at a node or a small gap, usually upwards, unless the mesh there is very fine. Several metals' bulk conductances are within about 1% of those that a second code, our DFT code, gave by another method, and CoSi's and CuAl2's within 3%. A finer mesh moved most tested bulks' by at most about 1%. In seven films, of Cu, Ru, Mo, NiAl, MoP, CoSi and NbAs, a cutoff of 600 eV, 5 Å more vacuum, denser k-points or a finer mesh for the bands moved r²SCAN's conductance by at most 1.1%, its excess energy by 0.4% and its work function by 0.03 eV (0.7%). ", "lab_check": "The conductance hasn't been checked against measurements. The work functions missed our check, on 24 clean faces of ten elements, in films of 1.5 nm or more, against Derry, Kern and Worth's recommended values (as arXiv:1902.07811 quotes them). On average r²SCAN's were 0.28 eV (5.9%) off, PBEsol's 0.20 eV (4.2%) and RPBE's 0.41 eV (8.7%), mostly too low, where our mark was 5%. Their changes between faces were 38 to 43% off, against a mark of 35%, though about 89% had the right sign.", "results": {"r²SCAN": {"ballistic_conductance_along": {"[011]": {"in_quanta_of_2e2_over_h_per_nm_of_width": 20.7, "per_area_of_the_cross_section_per_fOhm_m2": 0.866, "the_bulk's_per_fOhm_m2": 0.907, "over_the_bulk's": 0.955, "quanta_with_the_chemical_potential_shifted_by_eV": {"-0.2": 20.8, "-0.1": 20.7, "+0.1": 20.6, "+0.2": 21.2}, "conductivity_over_the_bulk's_if_all_states_had_one_lifetime": 0.904}, "[001]": {"in_quanta_of_2e2_over_h_per_nm_of_width": 19.2, "per_area_of_the_cross_section_per_fOhm_m2": 0.807, "the_bulk's_per_fOhm_m2": 0.856, "over_the_bulk's": 0.942, "quanta_with_the_chemical_potential_shifted_by_eV": {"-0.2": 19.5, "-0.1": 19.3, "+0.1": 19.1, "+0.2": 19.7}, "conductivity_over_the_bulk's_if_all_states_had_one_lifetime": 0.904}}, "density_of_states_at_the_chemical_potential_per_eV_and_atom_of_the_conductor": 0.256, "the_bulk's_density_of_states": 0.258, "work_function_eV": 4.2, "excess_energy_eV_per_atom": 0.117, "excess_energy_per_nominal_surface_J_m2": 1.0}, "PBEsol": {"lengths_scaled_by": 0.9872, "ballistic_conductance_along": {"[011]": {"in_quanta_of_2e2_over_h_per_nm_of_width": 20.8, "per_area_of_the_cross_section_per_fOhm_m2": 0.882, "the_bulk's_per_fOhm_m2": 0.925, "over_the_bulk's": 0.953, "quanta_with_the_chemical_potential_shifted_by_eV": {"-0.2": 20.7, "-0.1": 20.8, "+0.1": 21.3, "+0.2": 22.0}, "conductivity_over_the_bulk's_if_all_states_had_one_lifetime": 0.906}, "[001]": {"in_quanta_of_2e2_over_h_per_nm_of_width": 19.2, "per_area_of_the_cross_section_per_fOhm_m2": 0.817, "the_bulk's_per_fOhm_m2": 0.87, "over_the_bulk's": 0.938, "quanta_with_the_chemical_potential_shifted_by_eV": {"-0.2": 19.3, "-0.1": 19.3, "+0.1": 19.7, "+0.2": 20.3}, "conductivity_over_the_bulk's_if_all_states_had_one_lifetime": 0.906}}, "density_of_states_at_the_chemical_potential_per_eV_and_atom_of_the_conductor": 0.26, "the_bulk's_density_of_states": 0.262, "work_function_eV": 4.39, "excess_energy_eV_per_atom": 0.126, "excess_energy_per_nominal_surface_J_m2": 1.1}, "RPBE": {"lengths_scaled_by": 1.0253, "ballistic_conductance_along": {"[011]": {"in_quanta_of_2e2_over_h_per_nm_of_width": 20.0, "per_area_of_the_cross_section_per_fOhm_m2": 0.819, "the_bulk's_per_fOhm_m2": 0.867, "over_the_bulk's": 0.946, "quanta_with_the_chemical_potential_shifted_by_eV": {"-0.2": 19.8, "-0.1": 20.3, "+0.1": 20.0, "+0.2": 20.4}, "conductivity_over_the_bulk's_if_all_states_had_one_lifetime": 0.886}, "[001]": {"in_quanta_of_2e2_over_h_per_nm_of_width": 18.7, "per_area_of_the_cross_section_per_fOhm_m2": 0.765, "the_bulk's_per_fOhm_m2": 0.822, "over_the_bulk's": 0.93, "quanta_with_the_chemical_potential_shifted_by_eV": {"-0.2": 18.8, "-0.1": 19.2, "+0.1": 18.7, "+0.2": 19.0}, "conductivity_over_the_bulk's_if_all_states_had_one_lifetime": 0.886}}, "density_of_states_at_the_chemical_potential_per_eV_and_atom_of_the_conductor": 0.284, "the_bulk's_density_of_states": 0.284, "work_function_eV": 4.02, "excess_energy_eV_per_atom": 0.075, "excess_energy_per_nominal_surface_J_m2": 0.61}, "PBEsol+SOC": {"lengths_scaled_by": 0.9872, "ballistic_conductance_along": {"[011]": {"in_quanta_of_2e2_over_h_per_nm_of_width": 20.7, "per_area_of_the_cross_section_per_fOhm_m2": 0.881, "the_bulk's_per_fOhm_m2": 0.925, "over_the_bulk's": 0.953, "quanta_with_the_chemical_potential_shifted_by_eV": {"-0.2": 20.7, "-0.1": 20.8, "+0.1": 21.3, "+0.2": 22.0}, "conductivity_over_the_bulk's_if_all_states_had_one_lifetime": 0.904}, "[001]": {"in_quanta_of_2e2_over_h_per_nm_of_width": 19.2, "per_area_of_the_cross_section_per_fOhm_m2": 0.815, "the_bulk's_per_fOhm_m2": 0.87, "over_the_bulk's": 0.937, "quanta_with_the_chemical_potential_shifted_by_eV": {"-0.2": 19.2, "-0.1": 19.2, "+0.1": 19.8, "+0.2": 20.3}, "conductivity_over_the_bulk's_if_all_states_had_one_lifetime": 0.904}}, "density_of_states_at_the_chemical_potential_per_eV_and_atom_of_the_conductor": 0.261, "the_bulk's_density_of_states": 0.263}}, "agreement_on_the_conductance_per_area": {"[011]": {"range_across_methods_as_percent_of_their_mean": 7, "it_is": "below the bulk's in every method"}, "[001]": {"range_across_methods_as_percent_of_their_mean": 6, "it_is": "below the bulk's in every method"}}, "inside_the_film": {"about": "In r²SCAN. The shares of the conductance along [011] weigh each state by its projections on the atoms' spheres, which favour d orbitals.", "layers": 9, "spacings_of_the_top_layers_in_the_bulk_and_here_A": [[2.053, 2.008], [2.053, 2.062], [2.053, 2.064]], "percent_of_the_conductance_by_layer_from_the_top": [["Ag", 10.0], ["Ag", 10.7], ["Ag", 11.6], ["Ag", 11.7], ["Ag", 11.8], ["Ag", 11.7], ["Ag", 11.6], ["Ag", 10.7], ["Ag", 10.0]]}, "structure_in_r²SCAN": {"repeat_A": [[2.9027, 0.0, 0.0], [0.0, 2.9027, 0.0]], "currents'_directions": {"[011]": [1.0, 0.0, 0.0], "[001]": [0.707, 0.707, 0.0]}, "atoms_A": [["Ag", 0.0, 0.0, 7.507], ["Ag", 1.451, 1.451, 9.516], ["Ag", 0.0, 0.0, 11.578], ["Ag", 1.451, 1.451, 13.641], ["Ag", 0.0, 0.0, 15.7], ["Ag", 1.451, 1.451, 17.759], ["Ag", 0.0, 0.0, 19.822], ["Ag", 1.451, 1.451, 21.884], ["Ag", 0.0, 0.0, 23.893]]}, "run_times": ["r²SCAN relaxation of a bulk crystal, in VASP (1 atoms): 16 s on 16 vCPUs (Intel Xeon).", "r²SCAN bands of a bulk crystal, in VASP (1 atoms): 154 s on 16 vCPUs (AMD EPYC).", "PBEsol relaxation of a bulk crystal, in VASP, 2 runs (1 atoms): 5 to 8 s each on 16 vCPUs (Intel Xeon).", "PBEsol bands of a bulk crystal, in VASP (1 atoms): 69 s on 16 vCPUs (AMD EPYC).", "RPBE relaxation of a bulk crystal, in VASP, 2 runs (1 atoms): 6 to 12 s each on 16 vCPUs (Intel Xeon).", "RPBE bands of a bulk crystal, in VASP (1 atoms): 113 s on 16 vCPUs (Intel Xeon).", "PBEsol bands with spin–orbit coupling of a bulk crystal, in VASP (1 atoms): 325 s on 16 vCPUs (Intel Xeon).", "PBEsol relaxation of a film, in VASP, 2 runs (9 atoms): 172 to 725 s each on 16 vCPUs (AMD EPYC).", "r²SCAN relaxation of a film, in VASP (9 atoms): 824 s on 16 vCPUs (AMD EPYC).", "r²SCAN single point of a film, in VASP, 2 runs (9 atoms): 192 to 317 s each on 16 vCPUs (AMD EPYC, Intel Xeon).", "r²SCAN bands of a film, in VASP (9 atoms): 7,576 s on 16 vCPUs (AMD EPYC).", "r²SCAN single point of a bulk crystal, in VASP (1 atoms): 230 s on 16 vCPUs (AMD EPYC).", "PBEsol bands of a film, in VASP (9 atoms): 2,015 s on 16 vCPUs (AMD EPYC).", "PBEsol single point of a bulk crystal, in VASP (1 atoms): 43 s on 16 vCPUs (AMD EPYC).", "RPBE bands of a film, in VASP (9 atoms): 1,631 s on 16 vCPUs (AMD EPYC).", "RPBE single point of a bulk crystal, in VASP (1 atoms): 99 s on 16 vCPUs (AMD EPYC).", "PBEsol bands with spin–orbit coupling of a film, in VASP (9 atoms): 14,056 s on 16 vCPUs (AMD EPYC)."]}